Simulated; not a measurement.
{"formula": "C14H9ClN2", "space_group": "P2_1", "property": "refractive index and optical absorption", "method": {"name": "r²SCAN+rVV10 by independent particles, moved to HSE06's gap, without excitons, local fields, phonons or spin–orbit coupling", "program": "dft", "known_error": "In our tests on three crystals of molecules or rare-gas atoms the refractive index was 6 to 9% too high, partly because their relaxed cells are denser than the measured ones."}, "notes": ["Local fields, which are strong in a molecule or a molecular ion, would lower the index most along its bonds, and can halve the birefringence.", "The onsets rest on HSE06's gap, which is too narrow in such crystals, and leave out excitons, which lower a real edge and so take back much of that error, or reverse it. In our two tests, that gap lay 0.3 and 0.4 eV above the measured edge of absorption.", "Coordinates of k are in the reciprocal axes of the conventional cell.", "The remaining notes are on the crystal's structure and ground state.", "In a crystal of molecules, the gap in r²SCAN+rVV10 was typically 35 to 45% narrower than by G₀W₀ in our tests."], "structure": {"cell": {"a": 9.313, "b": 4.698, "c": 12.283, "beta": 103.81}, "sites": [["C", "2a", 0.0224, 0, 0.3782], ["C", "2a", 0.0524, 0.7354, 0.8255], ["C", "2a", 0.0938, 0.9171, 0.2923], ["C", "2a", 0.0964, 0.8672, 0.9314], ["C", "2a", 0.1224, 0.8171, 0.7393], ["C", "2a", 0.205, 0.0705, 0.951], ["C", "2a", 0.2115, 0.6997, 0.312], ["C", "2a", 0.2333, 0.0277, 0.7599], ["C", "2a", 0.2551, 0.553, 0.4139], ["C", "2a", 0.273, 0.1487, 0.8646], ["C", "2a", 0.2831, 0.6371, 0.2267], ["C", "2a", 0.3663, 0.3489, 0.4291], ["C", "2a", 0.3936, 0.4335, 0.2422], ["C", "2a", 0.4359, 0.2879, 0.3436], ["H", "2a", 0.0429, 0.8081, 0.9974], ["H", "2a", 0.0541, 0.9047, 0.4612], ["H", "2a", 0.2032, 0.596, 0.4824], ["H", "2a", 0.2376, 0.1736, 0.0321], ["H", "2a", 0.2512, 0.7514, 0.1482], ["H", "2a", 0.2855, 0.0882, 0.6934], ["H", "2a", 0.3988, 0.2352, 0.508], ["H", "2a", 0.4481, 0.3898, 0.1753], ["H", "2a", 0.4779, 0.6277, 0.6448], ["N", "2a", 0.0552, 0.0357, 0.192], ["N", "2a", 0.0824, 0.6925, 0.6366], ["Cl", "2a", 0.4103, 0.4059, 0.8943]], "relaxed_in": "r²SCAN+rVV10", "starting_structure": "a measured one from the Crystallography Open Database"}, "values": {"refractive_index_at_long_wavelengths": 1.97, "electronic_permittivity": 3.89, "refractive_index_at_589_nm": 2.11, "refractive_index_at_589_nm_by_polarisation": {"at 36° from c": 2.0, "along b": 2.15, "at 50° from a": 2.16}, "birefringence_at_long_wavelengths": 0.077, "birefringence_at_589_nm": 0.155, "abbe_number": 8.1, "onset_of_direct_absorption_at_1_per_μm_eV": 3.36, "onset_above_band_gap_eV": 0.09, "onset_of_direct_absorption_at_10_per_μm_eV": 3.36, "direct_absorption_at_589_nm_per_μm": 0, "efficiency_of_an_ideal_solar_cell_0.5_μm_thick_by_direct_absorption_percent": 1.9}, "ground_state": {"method": "r²SCAN+rVV10", "program": "dft", "energy_above_hull_meV_per_atom": 263, "magnetic_order": "none"}, "notes_on_the_results": {"notes": ["Every transition is moved up by 0.67 eV, which makes the least direct gap 3.36 eV, as in HSE06. The band gap in HSE06 is 3.27 eV, and without phonons nothing is absorbed between the two.", "The transition across r²SCAN+rVV10's least direct gap, at a point near k = (0.13, 0, −0.52), is weak: its Kane energy 2|p|²/m is 0.03 eV, as a mean over polarisations. The first transition at that point whose mean Kane energy is 1 eV or more lies 1.13 eV higher. But absorption is strong just above that gap, so the transition across the least direct gap doesn't describe the edge.", "The polarisations' onsets lie close together: their spread, from where one reaches 1 per μm to where all do, is 0.03 eV.", "Up to 10 eV, the mean ε₂, smoothed by 0.1 eV, has 5 peaks, of which the lowest in energy and the most prominent are 7.6 at 3.5 eV, 6.1 at 4.4 eV, 3.1 at 5.4 eV and 2.9 at 6.5 eV.", "The remaining notes are on the crystal's structure and ground state.", "Its volume ends 6% smaller than in the measured structure from which it began. The calculation leaves out thermal and zero-point expansion."]}, "run_times": {"this_property": ["HSE06 single point with band energies (52 atoms, 18 k-points, bands at 10 k-points): 58 s on 16 vCPUs (AMD EPYC).", "r²SCAN+rVV10 single point with independent-particle optics (52 atoms, 30 k-points, 208 bands, k·p interpolation between the k-points): 37 s on 16 vCPUs (AMD EPYC).", "r²SCAN+rVV10 single point with independent-particle optics (52 atoms, 30 k-points, 1 k-point for the optics, 73 empty bands): 29 s on 16 vCPUs (AMD EPYC).", "Together these used 33 vCPU-minutes."]}}